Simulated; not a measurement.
{"material": "Cmce Ga(100) on P6₃/mmc Ti(0001)", "family": "joints between two conductors", "design": {"substrate": "Ti", "film": "Ga", "fit": 1}, "method": "One abrupt interface between two stoichiometric slabs in vacuum, at 0 K, with the film strained to the substrate. Indices are on the axes of each space group's standard setting. Each crystal was relaxed beforehand in r²SCAN+rVV10 in VASP. The learned potential PET-MAD ranked its faces and endings, and with D3 chose the arrangement, and but for magnetic metals and some other magnets set the film's thinning and inner displacements and each slab's far face, which DFT holds as they are. r²SCAN+rVV10 in our DFT code (PAW, 480 eV, dipole correction) relaxed up to 6 Å on each side of the interface, and the same atoms of each slab alone, for up to three pairs of endings. The values are those of the pair with the highest work of separation less the cost of its two cuts, which is the potential's less what the bare slabs gain in DFT.", "check_against_measurements": {"summary": "The works were compared with published values for 30 pairs. The 6 pairs of solid elements, whose values rest on estimated surface energies, were 0.27 J/m² off (root mean square), but the 24 of a metal on a carbide, nitride or boride, mostly measured as liquid drops and then raised by 28% (the median by which the solid metals' calculated surface energies exceed their liquids' measured surface tensions), were 1.3 J/m² too high on average, and their differences hardly beat predicting none (1.15 against 1.26 J/m²). The work functions of 41 faces, nearly all of elements, were 0.31 eV off, and 0.11 eV too low on average. Works between other compounds, and the distance, are unchecked. About a fifth of the library was added after this comparison: most of its magnets, ordered alloys and semimetals, every crystal of over 24 atoms, and those with Pr, Nd or a noble gas.", "properties": {"work of separation": {"bar": "missed, with an error in a change of 1.18 J/m², against a bar of 0.45 and 1.44 for predicting no change", "least_change_taken_as_resolved": "1.45 J/m²"}, "contact potential": {"bar": "missed, with an error in a change of 0.41 eV, against a bar of 0.30 and 0.82 for predicting no change", "least_change_taken_as_resolved": "0.45 eV"}}}, "warnings": ["Nothing tests how far the two crystals would react in time, or whether this interface could be grown. Other faces, endings or oxygen contents can give very different values."], "caution": "Some of these results are doubtful; see the notes after them.", "substrate": {"formula": "Ti", "space_group": "P6_3/mmc", "lattice_lengths_A": [2.93, 2.93, 4.638], "face": "(0001)", "cells_in_the_ending": 1, "outer_planes_before_relaxing": "Ti, Ti at 2.3 Å", "bare_work_function_eV": 4.68}, "film": {"formula": "Ga", "space_group": "Cmce", "lattice_lengths_A": [4.465, 7.564, 4.483], "face": "(100)", "cells_in_the_ending": 1, "outer_planes_before_relaxing": "Ga₄, Ga₄ at 2.2 Å", "note": "The lattice lengths are the unstrained crystal's, and the bare levels the strained film's.", "bare_work_function_eV": 4.46}, "fit": "2 cells of Ga(100) on 9 of Ti(0001), with [011] along [11-20], in 66.9 Å² and 93 atoms; the film is strained by +0.6% and −2.0% in the plane and +1.0% along its normal", "values": {"work_of_separation_J_per_m2": 3.38, "shortest_distance_across_A": 2.59, "contact_potential_eV": -0.23}, "standard_errors": {}, "definitions": {"work_of_separation_J_per_m2": "The energy to part the interface into two relaxed slabs, with the film still strained.", "shortest_distance_across_A": "The shortest distance between an atom of the substrate and one of the film.", "contact_potential_eV": "The film's work function less the substrate's, on the bare faces that join."}, "search": ["the learned potential PET-MAD, with D3's dispersion, relaxed 32 placings, and has a work of separation of 3.52 J/m² for this one", "Ti ends, before relaxing and in one cell of its face, in Ti, Ti at 2.3 Å", "Ga ends, before relaxing and in one cell of its face, in Ga₄, Ga₄ at 2.2 Å"], "other_endings": [], "bonding": "shortest distance across 2.59 Å (Ga–Ti, the film's atom first); contacts within 1.17 times their covalent radii and 0.7 Å of both atoms' shortest: Ga–Ti 43.3 per nm² at 2.59–3.25 Å", "structure": {"cell_A": [[8.79, 0.0, 0.0], [-4.395, 7.612, 0.0], [0.0, 0.0, 35.84]], "symbols": "Ti Ti Ti Ti Ti Ti Ti Ti Ti Ti Ti Ti Ti Ti Ti Ti Ti Ti Ti Ti Ti Ti Ti Ti Ti Ti Ti Ti Ti Ti Ti Ti Ti Ti Ti Ti Ti Ti Ti Ti Ti Ti Ti Ti Ti Ga Ga Ga Ga Ga Ga Ga Ga Ga Ga Ga Ga Ga Ga Ga Ga Ga Ga Ga Ga Ga Ga Ga Ga Ga Ga Ga Ga Ga Ga Ga Ga Ga Ga Ga Ga Ga Ga Ga Ga Ga Ga Ga Ga Ga Ga Ga Ga", "substrate_atoms": 45, "positions_from_the_learned_potential_A": [[1.46, 0.85, 6.76], [0.0, 1.69, 8.94], [1.46, 0.85, 11.3], [-0.02, 1.81, 13.56], [1.27, 0.9, 15.75], [-0.01, 3.38, 6.76], [-1.46, 4.23, 8.94], [-0.0, 3.38, 11.3], [-1.46, 4.15, 13.62], [0.16, 3.62, 16.1], [-1.47, 5.92, 6.76], [-2.93, 6.77, 8.94], [-1.46, 5.92, 11.3], [-2.98, 6.79, 13.62], [-1.5, 5.87, 15.76], [4.39, 0.85, 6.76], [2.93, 1.69, 8.94], [4.39, 0.85, 11.3], [2.94, 1.66, 13.63], [4.09, 0.81, 16.14], [2.92, 3.38, 6.76], [1.46, 4.23, 8.94], [2.93, 3.38, 11.3], [1.42, 4.25, 13.61], [2.96, 3.44, 15.77], [1.46, 5.92, 6.76], [0.0, 6.77, 8.94], [1.46, 5.92, 11.3], [0.02, 6.79, 13.62], [1.55, 6.08, 15.78], [7.32, 0.85, 6.76], [5.86, 1.69, 8.94], [7.32, 0.85, 11.3], [5.76, 1.6, 13.61], [7.37, 0.82, 15.67], [5.85, 3.38, 6.76], [4.39, 4.23, 8.94], [5.86, 3.38, 11.3], [4.49, 4.28, 13.69], [5.97, 3.15, 15.85], [4.39, 5.92, 6.76], [2.93, 6.77, 8.94], [4.39, 5.92, 11.3], [3.06, 6.69, 13.62], [4.52, 5.74, 16.33], [-1.34, 3.36, 29.07], [2.91, 0.51, 29.07], [7.48, 0.81, 29.08], [2.89, 3.07, 29.07], [2.01, 1.73, 26.82], [-0.44, 2.13, 26.81], [-2.19, 6.7, 26.81], [-0.63, 4.78, 26.82], [-1.31, 3.53, 24.59], [2.88, 0.33, 24.58], [7.62, 0.93, 24.58], [2.74, 2.94, 24.59], [1.95, 1.68, 22.37], [-0.45, 2.2, 22.39], [-2.29, 6.66, 22.38], [-0.58, 4.86, 22.38], [-1.03, 3.47, 20.13], [2.58, 0.36, 20.18], [7.55, 0.78, 20.2], [2.81, 3.05, 20.17], [2.0, 2.16, 17.91], [-0.62, 1.94, 17.95], [-2.46, 7.13, 17.91], [-2.05, 4.47, 17.94], [0.86, 7.17, 29.07], [5.11, 4.31, 29.07], [0.89, 4.61, 29.08], [-3.71, 6.87, 29.07], [4.21, 5.54, 26.82], [1.76, 5.94, 26.81], [4.4, 2.89, 26.81], [5.96, 0.97, 26.82], [0.89, 7.34, 24.59], [5.08, 4.14, 24.58], [1.02, 4.73, 24.58], [-3.85, 6.74, 24.59], [4.24, 5.56, 22.19], [1.8, 6.05, 22.36], [4.32, 2.89, 22.4], [5.98, 1.05, 22.39], [0.63, 7.56, 20.22], [5.28, 4.08, 20.25], [1.05, 4.93, 20.16], [4.4, 6.38, 19.45], [2.48, 4.96, 17.97], [0.03, 6.09, 17.96], [4.46, 3.02, 17.98], [6.01, 0.66, 17.92]], "relaxed_positions_A": [[1.46, 0.85, 6.76], [0.0, 1.69, 8.94], [1.46, 0.85, 11.3], [0.01, 1.81, 13.55], [1.28, 0.92, 15.78], [-0.01, 3.38, 6.76], [-1.46, 4.23, 8.94], [0.0, 3.38, 11.3], [-1.46, 4.13, 13.59], [0.11, 3.55, 16.01], [-1.47, 5.92, 6.76], [-2.93, 6.77, 8.94], [-1.46, 5.92, 11.3], [-3.01, 6.8, 13.64], [-1.49, 5.87, 15.73], [4.39, 0.85, 6.76], [2.93, 1.69, 8.94], [4.39, 0.85, 11.3], [2.94, 1.62, 13.62], [4.16, 0.8, 16.08], [2.92, 3.38, 6.76], [1.46, 4.23, 8.94], [2.93, 3.38, 11.3], [1.39, 4.25, 13.6], [2.95, 3.42, 15.73], [1.46, 5.92, 6.76], [0.0, 6.77, 8.94], [1.46, 5.92, 11.3], [0.04, 6.8, 13.61], [1.57, 6.05, 15.78], [7.32, 0.85, 6.76], [5.86, 1.69, 8.94], [7.32, 0.85, 11.3], [5.71, 1.63, 13.62], [7.35, 0.84, 15.62], [5.85, 3.38, 6.76], [4.39, 4.23, 8.94], [5.86, 3.38, 11.3], [4.47, 4.31, 13.66], [5.92, 3.2, 15.83], [4.39, 5.92, 6.76], [2.93, 6.77, 8.94], [4.39, 5.92, 11.3], [3.03, 6.68, 13.61], [4.48, 5.82, 16.26], [-1.31, 3.38, 29.1], [2.94, 0.53, 29.1], [7.51, 0.83, 29.1], [2.91, 3.09, 29.1], [2.04, 1.76, 26.85], [-0.41, 2.15, 26.84], [-2.16, 6.72, 26.84], [-0.6, 4.8, 26.85], [-1.28, 3.55, 24.62], [2.91, 0.35, 24.61], [7.64, 0.95, 24.61], [2.77, 2.96, 24.62], [1.98, 1.74, 22.4], [-0.43, 2.19, 22.42], [-2.24, 6.71, 22.4], [-0.59, 4.86, 22.39], [-1.01, 3.44, 20.15], [2.55, 0.39, 20.19], [7.55, 0.76, 20.23], [2.82, 3.08, 20.2], [2.03, 2.13, 17.93], [-0.57, 1.9, 17.95], [-2.43, 7.11, 17.91], [-2.0, 4.43, 17.94], [0.89, 7.19, 29.1], [5.14, 4.33, 29.1], [0.92, 4.64, 29.1], [-3.68, 6.89, 29.1], [4.23, 5.56, 26.85], [1.79, 5.96, 26.84], [4.43, 2.91, 26.84], [5.99, 1.0, 26.85], [0.91, 7.36, 24.62], [5.1, 4.16, 24.61], [1.05, 4.75, 24.61], [-3.82, 6.76, 24.62], [4.27, 5.61, 22.22], [1.83, 6.01, 22.39], [4.38, 2.91, 22.45], [5.97, 1.03, 22.42], [0.62, 7.58, 20.22], [5.32, 4.09, 20.3], [1.04, 4.94, 20.18], [4.44, 6.39, 19.46], [2.53, 4.96, 17.98], [0.04, 6.05, 17.97], [4.48, 3.02, 18.0], [6.04, 0.63, 17.92]], "largest_force_eV_per_A": 0.036}, "notes_on_the_results": {"warnings": ["The joined cell has rearranged, moving an atom of Ga in Ga by 1.8 Å, and another search could end elsewhere."]}, "run_times": ["structure search with the learned potential PET-MAD and D3 (93 atoms): 145 s on 16 vCPUs (Intel Xeon).", "r²SCAN+rVV10 relaxation of a slab in our DFT code, 3 runs (45 to 93 atoms): 45 to 306 s each on 16 vCPUs (AMD EPYC, Intel Xeon).", "r²SCAN+rVV10 single point of a slab in our DFT code, 3 runs (45 to 93 atoms): 38 to 136 s each on 16 vCPUs (AMD EPYC)."]}